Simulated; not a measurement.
{"formula": "Mg4Zr3", "space_group": "I4/mmm", "property": "Bader charges", "method": {"name": "r²SCAN, with Bader's analysis of the density", "program": "our DFT code", "known_error": "In our tests on over 100 crystals, our DFT code's and VASP's mean charges of an element differed by 0.01 e in the median, and by about 0.3 e at most, in perchlorates, where our DFT code's match a calculation with all the electrons."}, "notes": ["Sites are numbered by element in the order of the structure's list, and are given only where an element's atoms differ by 0.05 e or more.", "A Bader charge is not an oxidation state: in a salt it's usually smaller, and in an alloy it also counts how the atoms share the space.", "Our own script averages the atoms' charges, and gives any maximum of the density on a bond between two like atoms of a non-metal or metalloid to those atoms.", "Electrons between the atoms, as in an electride, count as an atom's unless the density has a maximum there.", "The remaining notes are on the crystal's structure and ground state.", "r²SCAN can give a metal moments that are too large, or that the real one lacks, and can choose the wrong order."], "caution": "The crystal's structure or ground state is in some doubt; see the notes after the results.", "structure": {"cell": {"a": 3.162, "c": 31.581}, "sites": [["Mg", "4e", 0, 0, 0.14], ["Mg", "4e", 0, 0, 0.4293], ["Zr", "2a", 0, 0, 0], ["Zr", "4e", 0, 0, 0.2856]], "relaxed_in": "r²SCAN", "starting_structure": "a calculated one from the Alexandria database"}, "values": {"mean_charges_e": {"Mg": 0.7, "Zr": -0.9}, "charges_of_unlike_sites_e": {"Mg1": 0.56, "Mg2": 0.84, "Zr1": -1.74, "Zr2": -0.49}, "mean_basin_volumes_Å3": {"Mg": 14.4, "Zr": 33.3}, "electrons_outside_the_atoms_per_formula_unit": 0.1}, "ground_state": {"method": "r²SCAN", "program": "our DFT code", "energy_above_hull_meV_per_atom": 11, "magnetic_order": "ferromagnetic", "kind_of_order_is_decided_in_this_method": false}, "notes_on_the_results": {"notes": ["The density has maxima away from the nuclei, whose 0.10 electrons per formula unit belong to no atom.", "The remaining notes are on the crystal's structure and ground state.", "The magnetic order is undecided, since the lowest states are too close to rank with confidence."]}, "run_times": {"this_property": ["Our DFT code, r²SCAN single point with Bader charges (7 atoms, 576 k-points, spin-polarised): 97 s on 4 vCPUs (AMD EPYC)."]}}